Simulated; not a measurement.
{"material": "Fd-3m HfW₂(100) on Cmcm HfSi₂(010)", "family": "joints between two conductors", "design": {"substrate": "HfSi2", "film": "HfW2", "fit": 1}, "method": "One abrupt interface between two stoichiometric slabs in vacuum, at 0 K, with the film strained to the substrate. Indices are on the axes of each space group's standard setting. Each crystal was relaxed beforehand in r²SCAN+rVV10 in VASP. The learned potential PET-MAD ranked its faces and endings, and with D3 chose the arrangement, and but for magnetic metals and some other magnets set the film's thinning and inner displacements and each slab's far face, which DFT holds as they are. r²SCAN+rVV10 in our DFT code (PAW, 480 eV, dipole correction) relaxed up to 6 Å on each side of the interface, and the same atoms of each slab alone, for up to three pairs of endings. The values are those of the pair with the highest work of separation less the cost of its two cuts, which is the potential's less what the bare slabs gain in DFT.", "check_against_measurements": {"summary": "The works were compared with published values for 30 pairs. The 6 pairs of solid elements, whose values rest on estimated surface energies, were 0.27 J/m² off (root mean square), but the 24 of a metal on a carbide, nitride or boride, mostly measured as liquid drops and then raised by 28% (the median by which the solid metals' calculated surface energies exceed their liquids' measured surface tensions), were 1.3 J/m² too high on average, and their differences hardly beat predicting none (1.15 against 1.26 J/m²). The work functions of 41 faces, nearly all of elements, were 0.31 eV off, and 0.11 eV too low on average. Works between other compounds, and the distance, are unchecked. About a fifth of the library was added after this comparison: most of its magnets, ordered alloys and semimetals, every crystal of over 24 atoms, and those with Pr, Nd or a noble gas.", "properties": {"work of separation": {"bar": "missed, with an error in a change of 1.18 J/m², against a bar of 0.45 and 1.44 for predicting no change", "least_change_taken_as_resolved": "1.45 J/m²"}, "contact potential": {"bar": "missed, with an error in a change of 0.41 eV, against a bar of 0.30 and 0.82 for predicting no change", "least_change_taken_as_resolved": "0.45 eV"}}}, "warnings": ["Nothing tests how far the two crystals would react in time, or whether this interface could be grown. Other faces, endings or oxygen contents can give very different values."], "substrate": {"formula": "HfSi2", "space_group": "Cmcm", "lattice_lengths_A": [3.649, 14.542, 3.638], "face": "(010)", "cells_in_the_ending": 1, "outer_planes_before_relaxing": "Si₂, Hf at 2.1 Å, Si at 2.9 Å", "on_the_relaxed_bare_face": "each element's outermost atom lies at a depth of 0.0 Å for Si and 2.2 Å for Hf", "bare_work_function_eV": 5.46}, "film": {"formula": "HfW2", "space_group": "Fd-3m", "lattice_lengths_A": [7.558, 7.558, 7.558], "face": "(100)", "cells_in_the_ending": 1, "outer_planes_before_relaxing": "W₂, Hf at 0.9 Å, W₂ at 1.9 Å, Hf at 2.8 Å", "on_the_relaxed_bare_face": "each element's outermost atom lies at a depth of 0.0 Å for W and 0.9 Å for Hf", "note": "The lattice lengths are the unstrained crystal's, and the bare levels the strained film's.", "bare_work_function_eV": 4.24}, "fit": "1 cell of HfW₂(100) on 2 of HfSi₂(010), with [01-1] along [101], in 26.6 Å² and 45 atoms; the film is strained by −3.4% and −3.7% in the plane and +3.4% along its normal", "values": {"work_of_separation_J_per_m2": 5.31, "shortest_distance_across_A": 2.56, "contact_potential_eV": -1.22}, "standard_errors": {"work_of_separation_J_per_m2": 0.11, "contact_potential_eV": 0.56, "shortest_distance_across_A": 0.04}, "definitions": {"work_of_separation_J_per_m2": "The energy to part the interface into two relaxed slabs, with the film still strained.", "shortest_distance_across_A": "The shortest distance between an atom of the substrate and one of the film.", "contact_potential_eV": "The film's work function less the substrate's, on the bare faces that join.", "standard_errors": "Rough allowances for tied endings, a field in a slab, charge in r²SCAN's bands or a semimetal's gap on the k-mesh. They aren't statistical, and leave out the method's own error."}, "search": ["the learned potential PET-MAD, with D3's dispersion, relaxed 48 placings of 6 pairs of endings, and has a work of separation of 5.19 J/m² for this one", "HfSi₂ ends, before relaxing and in one cell of its face, in Si₂, Hf at 2.1 Å, Si at 2.9 Å", "HfW₂ ends, before relaxing and in one cell of its face, in W₂, Hf at 0.9 Å, W₂ at 1.9 Å, Hf at 2.8 Å"], "other_endings": ["in the same DFT with HfSi₂ ending in Si, Hf at 0.8 Å, Si₂ at 2.9 Å, which ranks 0.10 J/m² behind: contact potential −0.10 eV and work of separation 5.08 J/m², with a bare work function of 4.34 eV for HfSi₂ and W–Si nearest across (its joined cell's furthest atom, of Si, moved 1.68 Å; less sure, for a rearranged joined cell)", "in the same DFT with HfSi₂ ending in Hf, Si at 0.8 Å, Si at 2.3 Å, which ranks 0.59 J/m² behind: contact potential −0.22 eV and work of separation 4.74 J/m², with a bare work function of 4.46 eV for HfSi₂ and W–Si nearest across (its joined cell's furthest atom, of Si, moved 1.80 Å; less sure, for a rearranged joined cell and a rearranged bare slab)", "another pair of endings ties with the first, in this ranking or in the potential's alone, so its values could have come first"], "bonding": "shortest distance across 2.56 Å (W–Si, the film's atom first); contacts within 1.17 times their covalent radii and 0.7 Å of both atoms' shortest: W–Si 30.1 per nm² at 2.56–2.60 Å, Hf–Si 7.5 per nm² at 2.98 Å", "structure": {"cell_A": [[3.638, 3.65, 0.0], [-3.638, 3.65, 0.0], [0.0, 0.0, 40.32]], "symbols": "Hf Si Si Hf Si Si Hf Si Si Hf Si Si Hf Si Si Hf Si Si Hf Si Si Hf Si Si Hf W W Hf W W Hf W W Hf W W Hf W W Hf W W Hf W W", "substrate_atoms": 24, "positions_from_the_learned_potential_A": [[2.73, 3.65, 7.0], [0.91, 1.82, 7.21], [-0.91, 5.47, 8.99], [0.91, 3.65, 9.84], [0.91, 1.82, 11.91], [-0.91, 3.65, 11.91], [-0.91, 5.47, 14.01], [-2.72, 3.64, 14.74], [2.73, 3.65, 16.27], [0.91, 1.82, 17.0], [0.96, 3.55, 19.14], [-1.02, 5.53, 19.15], [-0.91, 3.65, 7.0], [0.91, 5.47, 7.21], [-0.91, 1.82, 8.99], [-2.73, 3.65, 9.84], [0.91, 5.47, 11.91], [2.73, 3.65, 11.91], [-0.91, 1.82, 14.01], [0.9, 3.66, 14.74], [-0.91, 3.64, 16.31], [0.91, 5.47, 17.06], [-2.76, 3.74, 19.09], [-0.8, 1.79, 19.11], [-1.82, 2.73, 33.32], [2.72, 3.64, 32.59], [0.92, 1.83, 32.6], [-0.0, 4.56, 31.56], [-0.91, 1.82, 30.64], [-2.74, 3.65, 30.63], [1.82, 2.73, 29.65], [-0.91, 3.64, 28.68], [0.91, 5.47, 28.68], [-0.0, 0.9, 27.7], [-0.91, 5.47, 26.72], [0.9, 3.64, 26.73], [-1.82, 2.73, 25.76], [2.72, 3.64, 24.77], [0.91, 1.82, 24.77], [-0.01, 4.55, 23.79], [-0.92, 1.81, 22.83], [-2.74, 3.64, 22.83], [1.82, 2.74, 21.85], [-0.89, 3.67, 20.87], [0.93, 5.49, 20.78]], "relaxed_positions_A": [[2.73, 3.65, 7.0], [0.91, 1.82, 7.21], [-0.91, 5.47, 8.99], [0.91, 3.65, 9.84], [0.91, 1.82, 11.91], [-0.91, 3.65, 11.91], [-0.91, 5.47, 14.01], [-2.73, 3.65, 14.75], [2.72, 3.65, 16.31], [0.9, 1.83, 17.03], [0.94, 3.54, 19.22], [-1.03, 5.51, 19.23], [-0.91, 3.65, 7.0], [0.91, 5.47, 7.21], [-0.91, 1.82, 8.99], [-2.73, 3.65, 9.84], [0.91, 5.47, 11.91], [2.73, 3.65, 11.91], [-0.91, 1.82, 14.01], [0.9, 3.66, 14.75], [-0.91, 3.65, 16.34], [0.9, 5.48, 17.08], [-2.78, 3.71, 19.15], [-0.86, 1.79, 19.16], [-1.84, 2.73, 33.44], [2.7, 3.63, 32.71], [0.9, 1.82, 32.72], [-0.03, 4.55, 31.68], [-0.93, 1.81, 30.75], [-2.76, 3.64, 30.75], [1.79, 2.72, 29.77], [-0.93, 3.64, 28.8], [0.89, 5.46, 28.8], [-0.03, 0.9, 27.82], [-0.93, 5.46, 26.84], [0.88, 3.63, 26.84], [-1.85, 2.72, 25.85], [2.7, 3.63, 24.88], [0.89, 1.81, 24.88], [-0.03, 4.55, 23.89], [-0.94, 1.81, 22.93], [-2.76, 3.63, 22.93], [1.8, 2.73, 21.96], [-0.93, 3.65, 20.97], [0.89, 5.47, 20.92]], "largest_force_eV_per_A": 0.064}, "run_times": ["structure search with the learned potential PET-MAD and D3 (45 atoms): 103 s on 16 vCPUs (Intel Xeon).", "r²SCAN+rVV10 relaxation of a slab in our DFT code, 7 runs (21 to 45 atoms): 30 to 134 s each on 16 vCPUs (AMD EPYC).", "r²SCAN+rVV10 single point of a slab in our DFT code, 7 runs (21 to 45 atoms): 16 to 79 s each on 16 vCPUs (AMD EPYC)."]}